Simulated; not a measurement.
{"formula": "Mn3Cr3Te2O16", "space_group": "P1", "property": "band gap", "method": {"name": "HSE06, without phonons or spin–orbit coupling", "program": "dft", "known_error": "In our tests on 44 magnetic insulators of 3d metals, HSE06 missed the measured gap, mostly an edge of absorption, by 0.7 eV on average, and was usually too wide."}, "notes": ["The least direct gap is taken within one spin.", "HSE06's band edges were sought on its k-mesh, at points where the ground state's bands lie at or near their edges, and where its own levels pointed to a narrower gap. So a place that symmetry doesn't fix is usually taken from those bands, and is only rough.", "HSE06 can hold up moments and open a false gap in a compound that is really a metal, as many with one d electron or a mixed valence are.", "HSE06 with spin–orbit coupling isn't set up here for magnets.", "Spin–orbit coupling, which is left out, may change this gap.", "Coordinates of k are in the reciprocal axes of the conventional cell.", "The remaining notes are on the crystal's structure and ground state.", "r²SCAN+U can choose the wrong magnetic order, or give one to a crystal that really has none."], "caution": "The crystal's structure or ground state is in some doubt; see the notes after the results.", "structure": {"cell": {"a": 5.828, "b": 5.858, "c": 9.082, "alpha": 88.86, "beta": 89.89, "gamma": 60.43}, "sites": [["Mn", "1a", 0, 0, 0], ["Mn", "1a", 0.1568, 0.6682, 0.5035], ["Mn", "1a", 0.657, 0.1718, 0.4988], ["Cr", "1a", 0.0016, 0.4916, 0.9994], ["Cr", "1a", 0.4961, 0.9985, 0.0008], ["Cr", "1a", 0.6537, 0.6654, 0.4997], ["Te", "1a", 0.1589, 0.1718, 0.7246], ["Te", "1a", 0.5023, 0.4931, 0.2221], ["O", "1a", 0.1623, 0.1547, 0.1027], ["O", "1a", 0.1788, 0.6562, 0.1114], ["O", "1a", 0.3024, 0.8744, 0.8697], ["O", "1a", 0.3099, 0.3093, 0.8653], ["O", "1a", 0.3535, 0.7803, 0.3611], ["O", "1a", 0.3753, 0.3198, 0.3594], ["O", "1a", 0.4787, 0.0088, 0.6104], ["O", "1a", 0.488, 0.488, 0.5997], ["O", "1a", 0.6681, 0.6545, 0.1164], ["O", "1a", 0.6695, 0.1724, 0.1111], ["O", "1a", 0.7909, 0.3469, 0.3746], ["O", "1a", 0.8274, 0.8435, 0.4088], ["O", "1a", 0.8356, 0.8378, 0.9056], ["O", "1a", 0.8702, 0.3054, 0.8723], ["O", "1a", 0.9877, 0.0235, 0.616], ["O", "1a", 0.9915, 0.4963, 0.6183]], "relaxed_in": "r²SCAN+U (U = 1.7 eV on Mn and 1 eV on Cr)", "starting_structure": "a calculated one from the Alexandria database"}, "values": {"band_gap_eV": 1.46, "gap_type": "indirect", "valence_top_at": "zone-boundary point k = (0.5, 0.5, 0.5)", "conduction_bottom_at": "zone-boundary point k = (0.5, 0, 0)", "least_direct_gap_eV": 1.68, "least_direct_gap_at": "near k = (0.52, 0.45, 0.21)", "band_gap_with_spin_orbit_eV": null, "sizes_of_the_largest_moments_within_atomic_spheres_μB": {"Mn": 3.29, "Cr": 2.43}}, "ground_state": {"method": "r²SCAN+U", "program": "dft", "energy_above_hull_meV_per_atom": 100, "band_gap_eV": 0.32, "band_gap_with_spin_orbit_eV": 0.32, "magnetic_order": "ferromagnetic"}, "notes_on_the_results": {"notes": ["Both edges belong to the majority spin.", "The remaining notes are on the crystal's structure and ground state.", "The crystal's relaxation began in space group Cm with 24 atoms in the primitive cell, and didn't keep that symmetry."]}, "run_times": {"this_property": ["HSE06 single point with band energies (24 atoms, 32 k-points, bands at 6 k-points, spin-polarised): 64 s on 16 vCPUs (AMD EPYC)."]}}